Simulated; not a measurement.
{"formula": "Nb5Ga4", "space_group": "P6_3/mcm", "property": "electron–phonon coupling and superconductivity", "method": {"name": "An attempt at harmonic phonons and their coupling to the electrons by linear response in r²SCAN, without spin–orbit coupling, and then at the isotropic Eliashberg equations, with an assumed μ* of 0.13, the conventional value (arXiv:cond-mat/9604124), which we take at the phonons' root mean square energy", "program": "dft"}, "notes": ["The DFT code relaxed the crystal again in r²SCAN, where its volume is the same. Linear response gave its harmonic phonons and their coupling to the electrons, on a mesh that stands for a supercell 16 Å wide. The electrons' smearing of 0.4 eV, with which the phonons were calculated, can hide a weak charge-density wave. For the sums over the Fermi surface, the phonons and their coupling were interpolated onto a much denser mesh."], "caution": "Some of these results are doubtful; see the notes after them.", "values": {"electron_phonon_coupling_lambda": null, "superconducting_temperature_K": null}, "structure": {"cell": {"a": 7.956, "c": 5.441}, "sites": [["Nb", "4d", "1/3", "2/3", 0], ["Nb", "6g", 0.2794, 0, 0.25], ["Ga", "2b", 0, 0, 0], ["Ga", "6g", 0.6153, 0, 0.25]], "relaxed_in": "r²SCAN", "starting_structure": "a measured one from the Crystallography Open Database"}, "ground_state": {"method": "r²SCAN", "program": "dft", "energy_above_hull_meV_per_atom": 16, "magnetic_order": "none"}, "notes_on_the_results": {"notes": ["No value is given. Its Fermi surface has features that are too fine for the mesh. There were 2 runs, in which the phonons' mesh, the k-points and the Fermi surface's mesh stood for supercells of the following widths. At 16, 32 and 96 Å, the Fermi surface wasn't well resolved, and λ was 0.51. At 16, 32 and 127 Å, the same happened. No larger mesh was tried, by our limits on a calculation's memory and time.", "The run's numbers follow all the same. They may be far off.", "Coupling: λ = 0.51, with 0.39 states per eV per atom at r²SCAN's Fermi level. The phonons that couple have a logarithmic mean of 14.5 meV and a root mean square of 17.7 meV, so λ⟨ω²⟩ = 161 meV². That product goes inversely as the mass of the atoms that move, so it weighs light atoms most, and compares the strength of scattering only between crystals of like masses. The highest phonon is 37.6 meV.", "Phonons under 14.0 meV give half of λ. By wavevector, the 40% of the zone that couples most strongly gives half. The three lowest of the 54 branches give 22%. By the atoms that move, Nb gives 0.30 and Ga gives 0.21.", "Transition: the isotropic Eliashberg equations give 1.2 K with an assumed repulsion of μ* = 0.13 at the phonons' root mean square energy, 2.1 K with 0.10 and 0.66 K with 0.16. McMillan's formula gives 1.4 K, and Allen and Dynes's 1.5 K.", "The anisotropic equations, which let the gap vary over the Fermi surface as it can in a clean crystal, and follow the density of states away from the Fermi level, give 1.5 K. At a quarter of that temperature, the middle 90% of the states at the Fermi level have gaps of 0.15 to 0.28 meV, a spread of 62% of their mean.", "The coupling makes the electrons 1 + λ = 1.51 times as heavy, and with that their heat capacity over the temperature is γ = 12.46 mJ/(mol K²) per formula unit. The bands alone give a plasma energy of E = 2.6 eV and a Fermi speed of v = 0.34 × 10⁶ m/s, in the mean over directions. Without defects, the London penetration depth is then ħc√(1 + λ)/E = 93 nm. Mitrović's fit gives a superconducting gap of Δ = 0.19 meV for the isotropic transition, and so a coherence length of ħv/(πΔ(1 + λ)) = 244 nm.", "With an eighth of the points on the mesh for the Fermi surface, λ comes out within 1%, and the transition within 0.1 K. The density of states on the mesh for the Fermi surface is 12% above the converged one, so λ is probably about as much too high. The figure that is given for the states at the Fermi level is the converged one, and not the mesh's. These numbers are from the run at 16, 32 and 127 Å. At q = (0, 0, 0.5) and q = (0.5, 0, 0.5) in the reciprocal axes of the cell that is given, where a distortion would double the primitive cell, the phonons are merely interpolated, so an instability there could be missed."], "on_the_method": {"known_error": "In our tests on 39 superconductors it gave 0.3 to 5.5 times the measured transition temperature, and typically 1.3 times, on 20 its λ was typically 1.5 times the value inferred from experiment, and a few metals that hardly superconduct, or don't, got transitions of up to 12 K. Those runs had passed the checks that this one failed."}}, "run_times": {"this_property": ["r²SCAN single point (18 atoms, 45 k-points): 10 s on 4 vCPUs (AMD EPYC).", "r²SCAN single point (18 atoms, 441 k-points): 10 s on 16 vCPUs (AMD EPYC).", "r²SCAN relaxation (18 atoms, 175 k-points, 4 steps): 10 s on 16 vCPUs (AMD EPYC).", "r²SCAN DFPT electron–phonon coupling with its ground state, Boltzmann resistivity and Eliashberg equations, 2 runs (18 atoms, 96 k-points, 12-point q-mesh): 19 min (2,592-point fine k- and q-mesh) and 22 min (6,144-point fine k- and q-mesh) on 60 vCPUs (Intel Xeon).", "Together these used 41 vCPU-hours."]}}